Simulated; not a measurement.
{"formula": "RhS2O6F2", "space_group": "P-1", "property": "effective masses", "method": {"name": "r²SCAN+rVV10 without spin–orbit coupling or phonons, as the bare bands' conductivity masses, averaged over each edge's carriers at 300 K", "program": "The DFT code and BoltzTraP2 26.3.1"}, "notes": ["A carrier's mass is the harmonic mean over directions.", "The distance to the next band is the least at one k-point, among the states within 0.1 eV of the edge.", "The moments are held in their order, which a real crystal may have lost at 300 K. Another order, even of nearly the same energy, can halve or double a heavy mass.", "Values are capped at 50 mₑ. A heavier mass is only rough, and the interpolation's noise can make it far too light.", "The remaining notes are on the crystal's structure and ground state.", "Without a U, the gap in r²SCAN+rVV10 of a compound with moments on an open d shell can be several times too narrow.", "r²SCAN+rVV10 can choose the wrong magnetic order, or give one to a crystal that really has none."], "caution": "Some of these results are doubtful; see the notes after them.", "structure": {"cell": {"a": 4.813, "b": 4.977, "c": 6.914, "alpha": 92.56, "beta": 90.91, "gamma": 118.11}, "sites": [["Rh", "1a", 0, 0, 0], ["S", "2i", 0.3414, 0.6764, 0.7635], ["O", "2i", 0.0557, 0.6893, 0.8179], ["O", "2i", 0.34, 0.3943, 0.7989], ["O", "2i", 0.3688, 0.0438, 0.1801], ["F", "2i", 0.3284, 0.6851, 0.5387]], "relaxed_in": "r²SCAN+rVV10", "starting_structure": "a calculated one from the Alexandria database"}, "values": {"electron_mass_mₑ": 14, "electron_masses_by_direction_mₑ": {"at 12° from a": 7.9, "at 11° from [111]": 13, "at 24° from [11−1]": "over 50"}, "electron_mass_within_layers_mₑ": 13, "electron_density_of_states_mass_mₑ": 9.7, "effective_density_of_conduction_states_at_300_K_per_cm3": 7.6e+20, "distance_to_the_next_conduction_band_of_its_spin_eV": 0.58, "hole_mass_mₑ": 7.8, "hole_masses_by_direction_mₑ": {"at 8° from [110]": 4.2, "at 10° from [1−10]": 7.1, "normal to the ab plane": "over 50"}, "hole_mass_within_layers_mₑ": 5.3, "hole_density_of_states_mass_mₑ": 7.8, "effective_density_of_valence_states_at_300_K_per_cm3": 5.4e+20, "distance_to_the_next_valence_band_of_its_spin_eV": 0.17}, "ground_state": {"method": "r²SCAN+rVV10", "program": "dft", "energy_above_hull_meV_per_atom": 46, "magnetic_order": "antiferromagnetic", "kind_of_order_is_decided_in_this_method": false}, "notes_on_the_results": {"notes": ["Electrons: 7.89 mₑ at 12° from a, 13.2 at 11° from [111] and 70 at 24° from [11−1], with a harmonic mean of 13.8. Within the layers the mass runs from 7.89 mₑ at 12° from a to 33.3 at 13° from the normal to the ac plane, with a harmonic mean of 12.8. Their density-of-states mass, with all bands and valleys, is 9.68 mₑ. At the edge's own wavevector, the next band of its spin lies 0.64 eV higher. Among the states within 0.1 eV of the edge, that vertical distance falls to about 0.58 eV.", "Holes: 4.21 mₑ at 8° from [110], 7.13 at 10° from [1−10] and 220 normal to the ab plane, with a harmonic mean of 7.85. Within the layers the mass runs from 4.21 mₑ at 8° from [110] to 7.13 at 10° from [1−10], with a harmonic mean of 5.29. Their density-of-states mass, with all bands and valleys, is 7.76 mₑ. At the edge's own wavevector, the next band of its spin lies 0.32 eV lower. Among the states within 0.1 eV of the edge, that vertical distance falls to about 0.17 eV.", "The gap of these bands, 1.57 eV, is well under HSE06's, 3.38, so their edges may be other states than the real ones, or have other shapes.", "The magnetic cell is twice as large as the crystal's primitive cell. That folds the bands, so the next band can be the same one, brought from another wavevector.", "The remaining notes are on the crystal's structure and ground state.", "The crystal's relaxation began in space group P-3 with 11 atoms in the primitive cell, and didn't keep that symmetry.", "The magnetic order is undecided, since the lowest states are too close to rank with confidence.", "The ground state leaves out spin–orbit coupling, which is strong on Rh, and can change or remove the moments, and with them the order and any gap."], "on_the_method": {"known_error": "We have no test on magnets or on bands as narrow as its electrons' and holes', whose masses depend strongly on the functional, and whose real carriers often hop as small polarons."}}, "run_times": {"this_property": ["r²SCAN+rVV10 single point with band energies, 4 runs (22 atoms, 144 k-points, spin-polarised): from 35 s (bands at 92 k-points) to 52 s (bands at 320 k-points) on 16 vCPUs (AMD EPYC), summing to 3.0 min.", "BoltzTraP2, band interpolation and Boltzmann transport (22 atoms, 8 bands, 357 irreducible k-points): 4 s on 4 vCPUs (AMD EPYC).", "Together these used 47 vCPU-minutes."]}}